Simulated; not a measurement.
{"formula": "Y6IrO12", "space_group": "R-3", "property": "band gap", "method": {"name": "HSE06, without phonons or spin–orbit coupling", "program": "dft", "known_error": "In our one test on a magnet of a 4d or 5d metal HSE06's gap was about 2 eV wider than the measured one, and in 44 magnetic insulators of 3d metals it missed by 0.7 eV on average."}, "notes": ["Whether the gap is direct is judged in the zone of the magnetic cell, which is twice as large as the crystal's primitive cell and folds its bands.", "Spin–orbit coupling, which is left out, may change this gap.", "The remaining notes are on the crystal's structure and ground state.", "The magnetic orders were compared without spin–orbit coupling, which is strong on Ir, and can change which is lowest.", "r²SCAN can choose the wrong magnetic order, or give one to a crystal that really has none."], "caution": "The crystal's structure or ground state is in some doubt; see the notes after the results.", "values": {"band_gap_eV": 2.2, "gap_type": "indirect, but nearly direct", "least_direct_gap_eV": 2.22, "band_gap_with_spin_orbit_eV": null}, "structure": {"cell": {"a": 9.756, "c": 9.324}, "sites": [["Y", "18f", 0.0427, 0.2547, 0.6443], ["Ir", "3a", 0, 0, 0], ["O", "18f", 0.0325, 0.2241, 0.401], ["O", "18f", 0.0413, 0.1859, 0.8892]], "relaxed_in": "r²SCAN", "starting_structure": "a calculated one from the Alexandria database"}, "ground_state": {"method": "r²SCAN", "program": "dft", "energy_above_hull_meV_per_atom": 0, "band_gap_eV": 1.07, "band_gap_with_spin_orbit_eV": 0.9, "magnetic_order": "antiferromagnetic"}, "notes_on_the_results": {"notes": ["HSE06 with spin–orbit coupling isn't set up here for magnets. The change that the coupling makes in r²SCAN would leave a gap of 2.02 eV, but what it does to this partly filled shell there needn't hold in HSE06.", "The remaining notes are on the crystal's structure and ground state.", "The ground state's band edges weren't searched for again with spin–orbit coupling, so its gap with that may be too wide."]}, "run_times": {"this_property": ["HSE06 single point with band energies (38 atoms, 18 k-points, bands at 7 k-points, spin-polarised): 17 min on 32 vCPUs (Intel Xeon)."]}}